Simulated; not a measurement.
{"formula": "HgGa4As4Se", "space_group": "R3m", "property": "vacancy", "of": {"defect": "As vacancy", "site": ["As", "3a", 0, 0, 0.0503], "ends_as": "Hg on As's site beside a vacancy of Hg", "charge": 0}, "method": {"name": "r²SCAN+rVV10 supercell, relaxed in a fixed cell", "program": "dft", "known_error": "In 25 pure metals the vacancy's energy was 0.3 eV from the measured one on average and up to 1.1 eV off, and five vacancies other than O's in compounds with a gap were 0.2 to 1.1 eV too low; no alloy or metallic compound was checked, and of magnetic compounds only two oxides, whose O vacancies were 0.3 and 0.9 eV too high."}, "notes": ["It is in a supercell of 70 atoms that repeats every 10.7 Å.", "Only the neutral defect was calculated, though in a crystal with a gap a charged one may cost less.", "An element's sites are numbered in the order in which the structure lists them.", "The values leave out spin–orbit coupling.", "The remaining notes are on the crystal's structure and ground state.", "Without spin–orbit coupling, a narrow gap in r²SCAN+rVV10 of a compound of Sb, Te, Hg or Tl can be too wide as well as too narrow.", "With spin–orbit coupling a gap in r²SCAN+rVV10 is usually too narrow, so it needn't be nearer the real one than the gap without."], "caution": "Some of these results are doubtful; see the notes after them.", "structure": {"cell": {"a": 4.026, "c": 50.365}, "sites": [["Hg", "3a", 0, 0, 0], ["Ga", "3a", 0, 0, 0.1949], ["Ga", "3a", 0, 0, 0.3992], ["Ga", "3a", 0, 0, 0.5925], ["Ga", "3a", 0, 0, 0.7971], ["As", "3a", 0, 0, 0.0503], ["As", "3a", 0, 0, 0.2436], ["As", "3a", 0, 0, 0.4479], ["As", "3a", 0, 0, 0.8457], ["Se", "3a", 0, 0, 0.6402]], "relaxed_in": "r²SCAN+rVV10", "starting_structure": "a calculated one, made by putting other elements into a structure from the Materials Project or the Crystallography Open Database and relaxing it with the learned potential PET-OMat"}, "values": {"formation_energy_with_its_atom_put_in_its_element_eV": 2.44, "the_same_with_no_atom_moved_eV": 3.91, "element_as": "grey As (space group R-3m)", "change_of_net_moment_muB": 1.0}, "ground_state": {"method": "r²SCAN+rVV10", "program": "dft", "energy_above_hull_meV_per_atom": 17, "magnetic_order": "none"}, "notes_on_the_results": {"notes": ["Of the sites that DFT relaxed, the cheapest is As1. In the unrelaxed cell, electrons or holes crowd the bands, for which our own rough estimate has taken 0.21 eV off. Without such corrections, relaxing gains 1.68 eV.", "Relaxing moves the nearest atoms: 3 Ga by 0.23 Å outwards; 1 Hg by 2.50 Å inwards. One Hg atom moves into the empty site and leaves its own, so the defect is an antisite beside a vacancy of Hg. The distances that shorten by 0.4 Å or more, to under 3.6 Å, are 3 Ga–Hg from 4.05 to 2.69 Å and 3 Se–Se from 4.03 to 3.39 Å.", "The crystal's gap in r²SCAN+rVV10 is 0.56 eV, and the vacancy leaves 1.0 electrons in it, about 0.2 eV above the valence band (from 0.1 to 0.6 eV in this cell).", "A learned potential (PET-OMat) gave DFT its first guess, and found no other low minimum by pushing the atoms around this vacancy. From the undistorted crystal, DFT reached the same energy. Further sites were relaxed only with that potential, which puts As2, As3 and As4 higher, though it can misrank them.", "The crystal lies above a mixture that has elemental As, so As's chemical potential in it may be above the element's, which would raise the energy by as much."]}, "run_times": {"this_property": ["The learned potential PET-OMat, relaxations of a supercell with a vacancy (69 atoms, 4 defect positions): 38 s on 16 vCPUs (Intel Xeon).", "r²SCAN+rVV10 relaxation in a fixed cell, 5 runs (12 k-points): from 1.7 min (69 atoms, 6 steps) to 4.9 min (69 atoms, 16 steps) on 16 vCPUs (AMD EPYC), summing to 16 min.", "r²SCAN+rVV10 single point, 6 runs (69 atoms, spin-polarised): from 2.1 min (12 k-points) to 5.0 min (32 k-points) on 16 vCPUs (AMD EPYC), summing to 19 min.", "r²SCAN+rVV10 single point, 2 runs (10 atoms): 27 s (84 k-points) and 61 s (224 k-points) on 4 vCPUs (AMD EPYC).", "Together these used 9.6 vCPU-hours.", "Its runs, timed or not, include those on the perfect crystal, but not any shared ones behind its element's energy."]}}